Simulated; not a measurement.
{"series": "Capture at the (+3/+2) level of interstitial Fe, in several hosts", "what_changes": "the host", "about": "These values are gathered from the members' own records, and the series may have further members that aren't given here. A pair of members is compared in the methods that have both. The methods disagree on it if two put it in opposite orders, each by more than any stated margin, and it's otherwise too close to tell if one is within that margin. Signs are counted likewise. A percentage is null where the mean size is within the margin. Agreement between methods doesn't show that they're right.", "quantities": [{"quantity": "the level above the valence band, in eV", "methods_and_checks": ["DFT, in supercells of 120 to 224 sites, with the screened hybrid HSE06, r²SCAN with 1/ε∞ of exact exchange (DD-r²SCAN), the middle-range hybrid HISS and plain r²SCAN. Each has its own band edges and its own curves, along the line between the two charges' minima. A small v is a vacancy. HSE06's levels passed their lab check, missing 55 measured ones, mostly in Si, Ge and GaN, by 0.13 eV on average (10% of the gap), while HISS's and r²SCAN's failed it. HSE06's differences within a host missed by 0.14 eV, nearly their own mean size, its only three in oxides were about 0.4 eV too shallow, and no gate oxide or silicon nitride was checked."], "members": [{"member": "Fe_i in wurtzite GaN", "note": "It's outside the gap in r²SCAN.", "HSE06": 0.16, "DD-r²SCAN": 0.45, "HISS": 0.18, "r²SCAN": -0.1}, {"member": "Fe_i in monoclinic HfO₂", "note": "Its own record has further notes.", "HSE06": 1.8, "DD-r²SCAN": 2.09, "HISS": 2.12, "r²SCAN": 1.48}, {"member": "Fe_i in α-Al₂O₃", "note": "Its own record has further notes.", "HSE06": 1.95, "DD-r²SCAN": 2.92, "HISS": 2.37, "r²SCAN": 1.36}], "agreement": {"margin": 0.03, "all methods": {"on_each_member's_sign": {"agree": 2, "disagree": 1}, "on_each_pair's_order": {"agree": 2, "disagree": 1}}, "DD-r²SCAN against HSE06": {"on_each_member's_sign": {"agree": 3, "disagree": 0}, "on_each_pair's_order": {"agree": 3, "disagree": 0}, "mean_difference": 0.517, "mean_absolute_difference_as_percent_of_the_mean_size": 39.6, "mean_absolute_difference_in_changes_between_members_as_percent_of_their_mean_size": 38.0}, "HISS against HSE06": {"on_each_member's_sign": {"agree": 3, "disagree": 0}, "on_each_pair's_order": {"agree": 3, "disagree": 0}, "mean_difference": 0.253, "mean_absolute_difference_as_percent_of_the_mean_size": 19.4, "mean_absolute_difference_in_changes_between_members_as_percent_of_their_mean_size": 22.3}, "r²SCAN against HSE06": {"on_each_member's_sign": {"agree": 2, "disagree": 1}, "on_each_pair's_order": {"agree": 2, "disagree": 1}, "mean_difference": -0.39, "mean_absolute_difference_as_percent_of_the_mean_size": 29.9, "mean_absolute_difference_in_changes_between_members_as_percent_of_their_mean_size": 18.4}}}, {"quantity": "the mean of the two charges' relaxation energies, in eV", "methods_and_checks": ["DFT, in supercells of 120 to 224 sites, with the screened hybrid HSE06, r²SCAN with 1/ε∞ of exact exchange (DD-r²SCAN), the middle-range hybrid HISS and plain r²SCAN. Each has its own band edges and its own curves, along the line between the two charges' minima. A small v is a vacancy. These missed their lab check: 20 in HSE06, mostly in GaN, were too large by 0.17 eV on average (53% of their mean), as an offset and not a factor, though changes within a host were good to 28%."], "members": [{"member": "Fe_i in wurtzite GaN", "HSE06": 0.52, "DD-r²SCAN": 0.55, "HISS": 0.56, "r²SCAN": 0.52}, {"member": "Fe_i in monoclinic HfO₂", "note": "Its own record has further notes.", "HSE06": 1.36, "DD-r²SCAN": 1.4, "HISS": 1.49, "r²SCAN": 1.21}, {"member": "Fe_i in α-Al₂O₃", "note": "Its own record has further notes.", "HSE06": 1.15, "DD-r²SCAN": 1.23, "HISS": 1.24, "r²SCAN": 1.08}], "agreement": {"margin": 0.03, "all methods": {"on_each_member's_sign": {"agree": 3, "disagree": 0}, "on_each_pair's_order": {"agree": 3, "disagree": 0}}, "DD-r²SCAN against HSE06": {"on_each_member's_sign": {"agree": 3, "disagree": 0}, "on_each_pair's_order": {"agree": 3, "disagree": 0}, "mean_difference": 0.05, "mean_absolute_difference_as_percent_of_the_mean_size": 5.0, "mean_absolute_difference_in_changes_between_members_as_percent_of_their_mean_size": 6.0}, "HISS against HSE06": {"on_each_member's_sign": {"agree": 3, "disagree": 0}, "on_each_pair's_order": {"agree": 3, "disagree": 0}, "mean_difference": 0.0867, "mean_absolute_difference_as_percent_of_the_mean_size": 8.6, "mean_absolute_difference_in_changes_between_members_as_percent_of_their_mean_size": 10.7}, "r²SCAN against HSE06": {"on_each_member's_sign": {"agree": 3, "disagree": 0}, "on_each_pair's_order": {"agree": 3, "disagree": 0}, "mean_difference": -0.0733, "mean_absolute_difference_as_percent_of_the_mean_size": 7.3, "mean_absolute_difference_in_changes_between_members_as_percent_of_their_mean_size": 17.9}}}, {"quantity": "the classical barrier to capturing a hole, in eV, where the level is in the gap and the curves give one under 2.5", "methods_and_checks": ["DFT, in supercells of 120 to 224 sites, with the screened hybrid HSE06, r²SCAN with 1/ε∞ of exact exchange (DD-r²SCAN), the middle-range hybrid HISS and plain r²SCAN. Each has its own band edges and its own curves, along the line between the two charges' minima. A small v is a vacancy. These missed their lab check: half of 16 in HSE06 were 0.12 to 2.3 eV where the measured activation energy is under 0.09, so a high one doesn't show that the real capture is slow."], "members": [{"member": "Fe_i in wurtzite GaN", "HSE06": 0.06, "DD-r²SCAN": 0.01, "HISS": 0.07}, {"member": "Fe_i in monoclinic HfO₂", "note": "Its own record has further notes.", "HSE06": 0.05, "HISS": 0.09, "r²SCAN": 0.02}, {"member": "Fe_i in α-Al₂O₃", "note": "Its own record has further notes.", "r²SCAN": 0.02}]}]}